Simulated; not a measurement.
{"formula": "Y2NiRh2Si3", "space_group": "Amm2", "property": "electric field gradients and quadrupole couplings", "method": {"name": "r²SCAN", "program": "our DFT code", "known_error": "In our tests on 74 crystals, 83 quadrupole couplings of various elements lay typically 10% from the measured ones, and within 25% four times in five, though small ones can be far off."}, "notes": ["The gradients are for atoms at rest. Vzz is the tensor's principal value of largest size. A coupling is the size of eQVzz/h, for the isotope's tabulated quadrupole moment Q (Stone, IAEA, INDC(NDS)-0833, 2021). A site's number counts its element's sites in the structure's order.", "The gradient at Ni is less sure than the known error says. In our repeats of gradients over 0.3 × 10²¹ V/m² that passed our other checks, our DFT code's and VASP's sizes differed by over a quarter at 17 of 48 sites of Ni and 12 of 44 of Ir, against 4% of all others."], "caution": "Some of these results are doubtful; see the notes after them.", "structure": {"cell": {"a": 4.034, "b": 4.034, "c": 16.609}, "sites": [["Y", "2a", 0, 0, 0], ["Y", "2b", 0.5, 0, 0.2003], ["Ni", "2a", 0, 0, 0.6337], ["Rh", "2a", 0, 0, 0.3491], ["Rh", "2b", 0.5, 0, 0.8495], ["Si", "2a", 0, 0, 0.7699], ["Si", "2b", 0.5, 0, 0.4251], ["Si", "2b", 0.5, 0, 0.5701]], "relaxed_in": "r²SCAN", "starting_structure": "a guess, made by putting other elements into another crystal's structure, and relaxing or resizing it with learned potentials"}, "values": {"sites": {"Y1": {"Vzz_1e21_V_per_m2": -2.87, "asymmetry": 0.56}, "Y2": {"Vzz_1e21_V_per_m2": 1.27, "asymmetry": 0.3}, "Ni": {"Vzz_1e21_V_per_m2": 4.36, "asymmetry": 0.87, "Vzz_axis": "along b", "isotope": "61Ni", "quadrupole_coupling_size_MHz": 17.1, "highest_NQR_line_MHz": 9.55}, "Rh1": {"Vzz_1e21_V_per_m2": 2.17, "asymmetry": 0.13}, "Rh2": {"Vzz_1e21_V_per_m2": 0.86, "asymmetry": 0.82}, "Si1": {"Vzz_1e21_V_per_m2": -2.12, "asymmetry": 0.01}, "Si2": {"Vzz_1e21_V_per_m2": 0.63, "asymmetry": 0.93}, "Si3": {"Vzz_1e21_V_per_m2": -2.55, "asymmetry": 0.88}}}, "ground_state": {"method": "r²SCAN", "program": "our DFT code", "energy_above_hull_meV_per_atom": 0, "magnetic_order": "none"}, "notes_on_the_results": {"notes": ["By Löwdin's projections, Ni's d orbitals hold 8.90 electrons, and dxy + dx²−y² − (dxz + dyz)/2 − dz² is −0.10, with z along the axis of Vzz. These counts move charge from anions to cations, so they compare only between sites with like neighbours, and to about 0.03 electron. A positive imbalance makes Vzz more positive, but uneven p orbitals, which aren't counted, often outweigh it.", "At Y1, Y2, Rh1, Rh2, Si1, Si2 and Si3, a coarser mesh of k-points may change the gradient by up to a quarter, or by 0.04 × 10²¹ V/m² where it is small.", "Where the asymmetry is near 1, Vzz's sign and axis say little."]}, "run_times": {"this_property": ["Our DFT code, r²SCAN single point with electric field gradients, 2 runs (8 atoms): 22 s (1,440 k-points) and 38 s (2,940 k-points) on 16 vCPUs (AMD EPYC).", "Our DFT code, r²SCAN single point (8 atoms, 630 k-points): 40 s on 4 vCPUs (AMD EPYC).", "Together these used 19 vCPU-minutes."]}}